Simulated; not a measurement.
{"formula": "CuFeSe2", "space_group": "P-42m", "property": "relaxed structure and ground state", "method": {"name": "PBEsol", "program": "dft", "in_general": "The crystal is relaxed with density functional theory in a plane-wave PAW code, using PBEsol, a GGA functional, with spin. DFT starts from a learned potential's guess (PET-MAD or PET-OMat) where that lies near the starting structure, and from the starting structure too where the guess goes far. A few collinear magnetic orders are tried wherever a moment survives, and the relaxation keeps the starting symmetry unless such an order lowers it. All this is at 0 K, for perfectly ordered crystals, without zero-point energy, spin–orbit coupling, a Hubbard U or long-range dispersion forces.", "caveats": ["X-rays barely tell Cu from Fe. Here Fe is on two sites in equal numbers, as Mössbauer spectra show. The structure was published in P-42c, but lies within 0.1 Å of one in P-42m with half the cell."]}, "structure": {"cell": {"a": 5.416, "c": 5.363}, "sites": [["Cu", "2e", 0.5, 0, 0], ["Fe", "1a", 0, 0, 0], ["Fe", "1c", 0, 0, 0.5], ["Se", "4n", 0.2501, 0.2501, 0.263]], "relaxed_in": "PBEsol", "starting_structure": "a guess, made by exchanging Cu and Fe in an entry of the Crystallography Open Database", "before_relaxation": {"space_group": "P-42c", "cell": {"a": 5.53, "c": 11.049}, "sites": [["Fe", "2a", 0, 0, 0.25], ["Fe", "2e", 0, 0, 0], ["Cu", "4m", 0, 0.5, 0.0001], ["Se", "8n", 0.2487, 0.2597, 0.1254]]}}, "values": {"volume_Å3_per_atom": 19.67, "density_g_per_cm3": 5.85, "formation_energy_eV_per_atom": -0.248, "band_gap_eV": 0.14, "least_direct_gap_eV": 0.46, "magnetic_order": "antiferromagnetic", "net_spin_moment_μB_per_formula_unit": 0.0, "largest_atomic_spin_moment_μB": 2.49}, "notes_on_the_results": {"notes": ["Relaxed CuFeSe₂: space group P-42m, 8 atoms in the primitive cell, 19.67 Å³ per atom, 5.85 g/cm³", "The crystal began in space group P-42c with 16 atoms in the primitive cell, and ended within 0.03 Å of this higher symmetry.", "Neighbours: Cu has 4 Se at 2.38 Å and 2 Fe at 2.71 Å [CuSe₄ tetrahedron]. Fe1 has 4 Se at 2.38 Å, 2 Fe at 2.68 Å and 4 Cu at 2.71 Å [FeSe₄ tetrahedron]. Fe2 has 4 Se at 2.30 Å and 2 Fe at 2.68 Å [FeSe₄ tetrahedron]. Se has 2 Fe at 2.30 and 2.38 Å and 2 Cu at 2.38 Å. The shortest Cu–Cu distance is 3.83 Å.", "DFT ends in this structure both from the starting structure and from a learned potential's guess.", "Formation energy: −0.248 eV per atom, from fcc Cu (space group Fm-3m), hcp Fe (space group P6_3/mmc, antiferromagnetic in PBEsol, unlike the real metal; PBEsol puts this form 37 meV per atom lower than bcc Fe) and trigonal Se (space group P3_121).", "Magnetism: antiferromagnetic, with no net moment. Spins are opposed in all of the Fe1–Fe2 pairs at 2.68 Å. The spins form alternating (112) layers, 2.2 Å apart. The moments within atomic spheres, whose radii are about 0.4 of each atom's shortest bond and so grow with it, are Fe2 ±2.45, Fe1 ±2.49 μB.", "This is the lowest state found from 21 collinear starts. On the structure relaxed from parallel spins, rougher runs with fewer k-points give the states these energies in meV per Fe, by the share of pairs that are opposed: this order (all of Fe1–Fe2 at 2.66 Å, none of Fe2–Fe2 at 5.32 Å and all at 5.41 Å), −320; all of Fe1–Fe2 at 2.66 Å, none of Fe2–Fe2 at 5.32 Å and half at 5.41 Å, −319; all of Fe1–Fe2 at 2.66 Å, none of Fe2–Fe2 at 5.32 Å and none at 5.41 Å, −309; parallel, 0. With each relaxed and with the full k-points, this state lies 322 meV per Fe below parallel spins. The list leaves out further states, from −135 up.", "Band gap (PBEsol): 0.14 eV, indirect. The least direct gap is 0.46 eV. That is in the zone of the magnetic cell, which is twice as large as the crystal's primitive cell and folds its bands."]}, "run_times": {"this_calculation": ["The learned potential PET-OMat, first guess at the structure, which DFT may not use (16 atoms): 8 s on 4 vCPUs (Intel Xeon).", "PBEsol single point, 19 runs (16 atoms): from 10 s (100 k-points, light settings) to 54 s (128 k-points, spin-polarised, light settings) on 4 vCPUs (AMD EPYC), summing to 8.8 min.", "PBEsol single point, 10 runs (spin-polarised): from 18 s to 75 s (both of those: 32 atoms, 64 k-points, light settings) on 16 vCPUs, summing to 5.3 min.", "PBEsol relaxation, 4 runs: from 34 s (16 atoms, 75 k-points, spin-polarised, 5 steps) to 2.3 min (32 atoms, 36 k-points, spin-polarised, 6 steps) on 16 vCPUs (Intel Xeon), summing to 5.0 min.", "PBEsol single point with band energies, 2 runs (16 atoms, 175 k-points, spin-polarised): 68 s (bands at 19 k-points) and 76 s (bands at 67 k-points) on 16 vCPUs.", "Together these used 4.0 vCPU-hours."]}}